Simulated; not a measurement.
{"formula": "Ag2SiSe3", "space_group": "Cmc2_1", "property": "piezoelectric response", "method": {"name": "r²SCAN+rVV10, from the Berry phases and stresses of strained cells, the Born charges and the vibrations at Γ, at 0 K, with the response to a field in r²SCAN", "program": "dft", "known_error": "In our tests of r²SCAN on three crystals like wurtzite, d₃₃ was 2 to 20% from the measured one, and a soft crystal's coefficients, or those whose electrons' and atoms' parts largely cancel, can be much further off."}, "notes": ["The coefficients are the independent ones of one domain, in Voigt's notation, with x along a and y in the plane of a and b. e is for a held strain, and d for a free crystal. Both change sign in the inverted crystal.", "The remaining notes are on the crystal's structure and ground state.", "r²SCAN+rVV10 puts Cu's and Ag's filled d levels too high, so such a compound's gap is typically 0.6 to 1.1 eV too narrow, and can close."], "caution": "Some of these results are doubtful; see the notes after them.", "structure": {"cell": {"a": 11.922, "b": 7.333, "c": 6.635}, "sites": [["Ag", "8b", 0.1435, 0.1347, 0], ["Si", "4a", 0, 0.3433, 0.4625], ["Se", "4a", 0, 0.3645, 0.8232], ["Se", "8b", 0.1601, 0.2025, 0.3851]], "relaxed_in": "r²SCAN+rVV10", "starting_structure": "a calculated one, made by putting other elements into a structure from the Materials Project or the Crystallography Open Database and relaxing it with the learned potential PET-OMat"}, "values": {"largest_longitudinal_e_C_per_m2": 0.25, "largest_longitudinal_d_pC_per_N": 7.3, "largest_shear_d_pC_per_N": 16.8, "size_of_hydrostatic_d_pC_per_N": null, "largest_longitudinal_g_mV_m_per_N": 75.5, "largest_thickness_coupling_k2_percent": 1.1, "largest_shear_thickness_coupling_k2_percent": 3.2, "largest_clamped_film_e31f_C_per_m2": 0.21, "largest_harvesting_figure_GPa": 0.5, "e_C_per_m2": {"e15": -0.15, "e24": -0.17, "e31": -0.25, "e32": -0.16, "e33": -0.16}, "d_pC_per_N": {"d15": -11.2, "d24": -16.8, "d31": -7.5, "d32": 2.4, "d33": -0.4}, "elastic_constants_GPa": {"C11": 46.1, "C12": 45.8, "C13": 32.6, "C22": 83.9, "C23": 49.5, "C33": 78.9, "C44": 10.0, "C55": 13.8, "C66": 12.5}}, "ground_state": {"method": "r²SCAN+rVV10", "program": "dft", "energy_above_hull_meV_per_atom": 40, "magnetic_order": "none"}, "notes_on_the_results": {"notes": ["The longitudinal e is largest in size along (x, y, z) = (0.73, 0.00, 0.68), at −0.25 C/m². Of that, +0.07 comes from the electrons with the atoms held, and −0.32 from the atoms' shifts, to which the vibration at 77 cm⁻¹ (58% Ag and 38% Se, by kinetic energy) gives −0.18.", "A plate's most nearly longitudinal thickness vibration has a coupling k² of up to 1.1%, with the plate's normal along (x, y, z) = (0.82, 0.00, 0.57). Along it, the static permittivity with the cell held is 10.7, and the stiffness against stretching is 56 GPa. A shear thickness vibration's k² is up to 3.2%, with the normal along b. Its motion is along (x, y, z) = (0.00, 0.00, 1.00), with an e of 0.17 C/m² in size and a stiffness at zero field of 10.0 GPa. The static permittivity along that normal is 9.7.", "In a film that its substrate holds in the plane, the transverse coefficient e₃₁,f, which is the charge on its faces for a stretch in the plane, is up to 0.21 C/m² in size, with the film's normal along (x, y, z) = (0.00, 0.87, 0.48). With that normal, e₃₁,f is +0.21 C/m² for a stretch along (x, y, z) = (0.00, −0.48, 0.87), against −0.03 for one across that. Of the +0.21, −0.63 comes from the electrons with the atoms held, and +0.84 from the atoms' shifts. The harvesting figure e₃₁,f²/ε is up to 0.50 GPa, with the normal along (x, y, z) = (0.00, 0.88, 0.47), where the film's relative permittivity is 10.2.", "In size, the largest longitudinal d is 7.3 pC/N, along (x, y, z) = (0.81, 0.00, 0.58). The largest voltage coefficient g of a plate with electrodes on its faces, which is d over the free crystal's permittivity, both along its normal, is 75.5 mV m/N, along (x, y, z) = (0.82, 0.00, 0.57). The largest shear coefficient of any cut is 16.8 pC/N in size, with the field along b, and the shear in a plane that contains the field. The hydrostatic coefficient is too unsure to count as a result, since a small error in the forces would change it by more than a quarter. The least principal strain coefficient for a field along the polar axis is too unsure to count as a result, since a small error in the forces would change it by more than a quarter. The smaller entries of d are as uncertain, though the largest is firm.", "Those oversensitive figures came out as follows: the hydrostatic coefficient 5.5 pC/N and the least principal strain coefficient −2.4 pC/N.", "The lowest vibration at Γ, at 17 cm⁻¹, is too near zero to tell whether the crystal would distort.", "The remaining notes are on the crystal's structure and ground state.", "Another structure of this formula, one built by analogy with a form of Ag₂SiS₃, in space group P2_1/c, lies 18 meV per atom below the crystal."]}, "run_times": {"this_property": ["r²SCAN+rVV10 finite-difference Γ-point phonons with their ground state (12 atoms, 96 k-points): 2.5 min on 16 vCPUs (AMD EPYC).", "r²SCAN DFPT permittivity and Born charges with their ground state (12 atoms, 96 k-points, 600-point k-mesh for the density and further k-points of its own for the field's response): 4.4 min on 16 vCPUs (AMD EPYC).", "r²SCAN+rVV10 single point with Berry-phase polarisation (12 atoms, 5×5×5 k-mesh): 28 s on 4 vCPUs (AMD EPYC).", "r²SCAN+rVV10 single point with Berry-phase polarisation, 6 runs (12 atoms, 5×5×5 k-mesh): 13 to 18 s each on 16 vCPUs (AMD EPYC), summing to 88 s.", "Together these used 2.3 vCPU-hours."]}}